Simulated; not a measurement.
{"series": "A molecule breaks one of a surface atom's bonds (the etchant: HF; the proton's relay: none; the surface: Si(100)-(2×1), with one F on each dimer atom; the site: 1; the bond: to *Si (a back bond); the atom's end groups: F; the atom's bonds to the solid: 3)", "what_changes": "the reacting element", "about": "These values are gathered from the members' own records, and the series may have further members that aren't given here. A pair of members is compared in the methods that have both. The methods disagree on it if two put it in opposite orders, each by more than any stated margin, and it's otherwise too close to tell if one is within that margin. Signs are counted likewise. A percentage is null where the mean size is within the margin. Agreement between methods doesn't show that they're right.", "quantities": [{"quantity": "the barrier from the lowest earlier minimum on the surface to the saddle, in eV", "methods_and_checks": ["Plane-wave PAW DFT on slabs in the DFT code, with no zero-point terms. A learned potential proposed the structures, r²SCAN+rVV10 converged them, and any other method is a single point on those. Where 17 saddles from the same search were set against experiments, mostly for small molecules on silicon and metals, r²SCAN+rVV10's energy from the gas was off by 0.38 eV on average (70% of their mean size), and too low in 16. Against seven measured activation energies of eliminations from silanes, halodisilanes and germanes in the gas, r²SCAN+rVV10 with zero-point terms was off by 0.18 eV on average (8%), and missed our mark on the changes between like reactions (0.28 eV off, or about 100% of their mean size). On those molecules ωB97M-V (7%) and CCSD(T) (5%) met our marks. The highest step of one atom's removal didn't predict the measured activation energies of eight whole etches of Si and SiO₂, and missed our mark. Three of those, all by halogens or their atoms, had a stage for which no path to a stable product was found, and the other five were off by 0.8 eV on average (about 80%). RPBE has no dispersion term, so can put a state that dispersion binds, as it does a large adsorbed molecule, far too high. The methods' agreement is therefore also counted without it. A value “on a cluster” is a hybrid's on the slab, corrected to the named method on a cluster that is cut from it, and so isn't independent of that hybrid's."], "members": [{"member": "Ge", "r²SCAN+rVV10": 1.83, "CCSD(T) on a cluster": 2.2, "HSE06-D3(BJ)": 1.98, "rev-vdW-DF2": 1.76, "RPBE": 1.79, "ωB97M-V": 2.08}, {"member": "Si", "r²SCAN+rVV10": 1.54, "CCSD(T) on a cluster": 1.85, "HSE06-D3(BJ)": 1.66, "rev-vdW-DF2": 1.48, "RPBE": 1.54, "ωB97M-V": 1.73}], "agreement": {"margin": 0.03, "all methods but CCSD(T) on a cluster and RPBE": {"on_each_member's_sign": {"agree": 2, "disagree": 0}, "on_each_pair's_order": {"agree": 1, "disagree": 0}}, "all methods": {"on_each_member's_sign": {"agree": 2, "disagree": 0}, "on_each_pair's_order": {"agree": 1, "disagree": 0}}, "HSE06-D3(BJ) against r²SCAN+rVV10": {"on_each_member's_sign": {"agree": 2, "disagree": 0}, "on_each_pair's_order": {"agree": 1, "disagree": 0}, "mean_difference": 0.135, "mean_absolute_difference_as_percent_of_the_mean_size": 8.0, "mean_absolute_difference_in_changes_between_members_as_percent_of_their_mean_size": 10.3}, "rev-vdW-DF2 against r²SCAN+rVV10": {"on_each_member's_sign": {"agree": 2, "disagree": 0}, "on_each_pair's_order": {"agree": 1, "disagree": 0}, "mean_difference": -0.065, "mean_absolute_difference_as_percent_of_the_mean_size": 3.9, "mean_absolute_difference_in_changes_between_members_as_percent_of_their_mean_size": 3.4}, "ωB97M-V against r²SCAN+rVV10": {"on_each_member's_sign": {"agree": 2, "disagree": 0}, "on_each_pair's_order": {"agree": 1, "disagree": 0}, "mean_difference": 0.22, "mean_absolute_difference_as_percent_of_the_mean_size": 13.1, "mean_absolute_difference_in_changes_between_members_as_percent_of_their_mean_size": 20.7}, "CCSD(T) on a cluster against r²SCAN+rVV10": {"on_each_member's_sign": {"agree": 2, "disagree": 0}, "on_each_pair's_order": {"agree": 1, "disagree": 0}, "mean_difference": 0.34, "mean_absolute_difference_as_percent_of_the_mean_size": 20.2, "mean_absolute_difference_in_changes_between_members_as_percent_of_their_mean_size": 20.7}, "RPBE against r²SCAN+rVV10": {"on_each_member's_sign": {"agree": 2, "disagree": 0}, "on_each_pair's_order": {"agree": 1, "disagree": 0}, "mean_difference": -0.02, "mean_absolute_difference_as_percent_of_the_mean_size": 1.2, "mean_absolute_difference_in_changes_between_members_as_percent_of_their_mean_size": 13.8}}}, {"quantity": "the largest rise on the whole way from the reactants to the products, any desorption included, in eV", "methods_and_checks": ["Plane-wave PAW DFT on slabs in the DFT code, with no zero-point terms. A learned potential proposed the structures, r²SCAN+rVV10 converged them, and any other method is a single point on those. Where 17 saddles from the same search were set against experiments, mostly for small molecules on silicon and metals, r²SCAN+rVV10's energy from the gas was off by 0.38 eV on average (70% of their mean size), and too low in 16. Against seven measured activation energies of eliminations from silanes, halodisilanes and germanes in the gas, r²SCAN+rVV10 with zero-point terms was off by 0.18 eV on average (8%), and missed our mark on the changes between like reactions (0.28 eV off, or about 100% of their mean size). On those molecules ωB97M-V (7%) and CCSD(T) (5%) met our marks. The highest step of one atom's removal didn't predict the measured activation energies of eight whole etches of Si and SiO₂, and missed our mark. Three of those, all by halogens or their atoms, had a stage for which no path to a stable product was found, and the other five were off by 0.8 eV on average (about 80%). RPBE has no dispersion term, so can put a state that dispersion binds, as it does a large adsorbed molecule, far too high. The methods' agreement is therefore also counted without it. A value “on a cluster” is a hybrid's on the slab, corrected to the named method on a cluster that is cut from it, and so isn't independent of that hybrid's."], "members": [{"member": "Ge", "r²SCAN+rVV10": 1.83, "CCSD(T) on a cluster": 2.2, "HSE06-D3(BJ)": 1.98, "rev-vdW-DF2": 1.76, "RPBE": 1.79, "ωB97M-V": 2.08}, {"member": "Si", "r²SCAN+rVV10": 1.54, "CCSD(T) on a cluster": 1.85, "HSE06-D3(BJ)": 1.66, "rev-vdW-DF2": 1.48, "RPBE": 1.54, "ωB97M-V": 1.73}], "agreement": {"margin": 0.03, "all methods but CCSD(T) on a cluster and RPBE": {"on_each_member's_sign": {"agree": 2, "disagree": 0}, "on_each_pair's_order": {"agree": 1, "disagree": 0}}, "all methods": {"on_each_member's_sign": {"agree": 2, "disagree": 0}, "on_each_pair's_order": {"agree": 1, "disagree": 0}}, "HSE06-D3(BJ) against r²SCAN+rVV10": {"on_each_member's_sign": {"agree": 2, "disagree": 0}, "on_each_pair's_order": {"agree": 1, "disagree": 0}, "mean_difference": 0.135, "mean_absolute_difference_as_percent_of_the_mean_size": 8.0, "mean_absolute_difference_in_changes_between_members_as_percent_of_their_mean_size": 10.3}, "rev-vdW-DF2 against r²SCAN+rVV10": {"on_each_member's_sign": {"agree": 2, "disagree": 0}, "on_each_pair's_order": {"agree": 1, "disagree": 0}, "mean_difference": -0.065, "mean_absolute_difference_as_percent_of_the_mean_size": 3.9, "mean_absolute_difference_in_changes_between_members_as_percent_of_their_mean_size": 3.4}, "ωB97M-V against r²SCAN+rVV10": {"on_each_member's_sign": {"agree": 2, "disagree": 0}, "on_each_pair's_order": {"agree": 1, "disagree": 0}, "mean_difference": 0.22, "mean_absolute_difference_as_percent_of_the_mean_size": 13.1, "mean_absolute_difference_in_changes_between_members_as_percent_of_their_mean_size": 20.7}, "CCSD(T) on a cluster against r²SCAN+rVV10": {"on_each_member's_sign": {"agree": 2, "disagree": 0}, "on_each_pair's_order": {"agree": 1, "disagree": 0}, "mean_difference": 0.34, "mean_absolute_difference_as_percent_of_the_mean_size": 20.2, "mean_absolute_difference_in_changes_between_members_as_percent_of_their_mean_size": 20.7}, "RPBE against r²SCAN+rVV10": {"on_each_member's_sign": {"agree": 2, "disagree": 0}, "on_each_pair's_order": {"agree": 1, "disagree": 0}, "mean_difference": -0.02, "mean_absolute_difference_as_percent_of_the_mean_size": 1.2, "mean_absolute_difference_in_changes_between_members_as_percent_of_their_mean_size": 13.8}}}, {"quantity": "the saddle's energy from the gas, in eV", "methods_and_checks": ["Plane-wave PAW DFT on slabs in the DFT code, with no zero-point terms. A learned potential proposed the structures, r²SCAN+rVV10 converged them, and any other method is a single point on those. Where 17 saddles from the same search were set against experiments, mostly for small molecules on silicon and metals, r²SCAN+rVV10's energy from the gas was off by 0.38 eV on average (70% of their mean size), and too low in 16. Against seven measured activation energies of eliminations from silanes, halodisilanes and germanes in the gas, r²SCAN+rVV10 with zero-point terms was off by 0.18 eV on average (8%), and missed our mark on the changes between like reactions (0.28 eV off, or about 100% of their mean size). On those molecules ωB97M-V (7%) and CCSD(T) (5%) met our marks. The highest step of one atom's removal didn't predict the measured activation energies of eight whole etches of Si and SiO₂, and missed our mark. Three of those, all by halogens or their atoms, had a stage for which no path to a stable product was found, and the other five were off by 0.8 eV on average (about 80%). RPBE has no dispersion term, so can put a state that dispersion binds, as it does a large adsorbed molecule, far too high. The methods' agreement is therefore also counted without it. A value “on a cluster” is a hybrid's on the slab, corrected to the named method on a cluster that is cut from it, and so isn't independent of that hybrid's."], "members": [{"member": "Ge", "r²SCAN+rVV10": 1.25, "CCSD(T) on a cluster": 1.7, "HSE06-D3(BJ)": 1.52, "rev-vdW-DF2": 1.26, "RPBE": 1.66, "ωB97M-V": 1.52}, {"member": "Si", "r²SCAN+rVV10": 1.12, "CCSD(T) on a cluster": 1.48, "HSE06-D3(BJ)": 1.34, "rev-vdW-DF2": 1.15, "RPBE": 1.53, "ωB97M-V": 1.32}], "agreement": {"margin": 0.03, "all methods but CCSD(T) on a cluster and RPBE": {"on_each_member's_sign": {"agree": 2, "disagree": 0}, "on_each_pair's_order": {"agree": 1, "disagree": 0}}, "all methods": {"on_each_member's_sign": {"agree": 2, "disagree": 0}, "on_each_pair's_order": {"agree": 1, "disagree": 0}}, "HSE06-D3(BJ) against r²SCAN+rVV10": {"on_each_member's_sign": {"agree": 2, "disagree": 0}, "on_each_pair's_order": {"agree": 1, "disagree": 0}, "mean_difference": 0.245, "mean_absolute_difference_as_percent_of_the_mean_size": 20.7, "mean_absolute_difference_in_changes_between_members_as_percent_of_their_mean_size": 38.5}, "rev-vdW-DF2 against r²SCAN+rVV10": {"on_each_member's_sign": {"agree": 2, "disagree": 0}, "on_each_pair's_order": {"agree": 1, "disagree": 0}, "mean_difference": 0.02, "mean_absolute_difference_as_percent_of_the_mean_size": 1.7, "mean_absolute_difference_in_changes_between_members_as_percent_of_their_mean_size": 15.4}, "ωB97M-V against r²SCAN+rVV10": {"on_each_member's_sign": {"agree": 2, "disagree": 0}, "on_each_pair's_order": {"agree": 1, "disagree": 0}, "mean_difference": 0.235, "mean_absolute_difference_as_percent_of_the_mean_size": 19.8, "mean_absolute_difference_in_changes_between_members_as_percent_of_their_mean_size": 53.8}, "CCSD(T) on a cluster against r²SCAN+rVV10": {"on_each_member's_sign": {"agree": 2, "disagree": 0}, "on_each_pair's_order": {"agree": 1, "disagree": 0}, "mean_difference": 0.405, "mean_absolute_difference_as_percent_of_the_mean_size": 34.2, "mean_absolute_difference_in_changes_between_members_as_percent_of_their_mean_size": 69.2}, "RPBE against r²SCAN+rVV10": {"on_each_member's_sign": {"agree": 2, "disagree": 0}, "on_each_pair's_order": {"agree": 1, "disagree": 0}, "mean_difference": 0.41, "mean_absolute_difference_as_percent_of_the_mean_size": 34.6, "mean_absolute_difference_in_changes_between_members_as_percent_of_their_mean_size": 0.0}}}, {"quantity": "the adsorption energy, in eV", "methods_and_checks": ["Plane-wave PAW DFT on slabs in the DFT code, with no zero-point terms. A learned potential proposed the structures, r²SCAN+rVV10 converged them, and any other method is a single point on those. Where 17 saddles from the same search were set against experiments, mostly for small molecules on silicon and metals, r²SCAN+rVV10's energy from the gas was off by 0.38 eV on average (70% of their mean size), and too low in 16. Against seven measured activation energies of eliminations from silanes, halodisilanes and germanes in the gas, r²SCAN+rVV10 with zero-point terms was off by 0.18 eV on average (8%), and missed our mark on the changes between like reactions (0.28 eV off, or about 100% of their mean size). On those molecules ωB97M-V (7%) and CCSD(T) (5%) met our marks. The highest step of one atom's removal didn't predict the measured activation energies of eight whole etches of Si and SiO₂, and missed our mark. Three of those, all by halogens or their atoms, had a stage for which no path to a stable product was found, and the other five were off by 0.8 eV on average (about 80%). RPBE has no dispersion term, so can put a state that dispersion binds, as it does a large adsorbed molecule, far too high. The methods' agreement is therefore also counted without it. A value “on a cluster” is a hybrid's on the slab, corrected to the named method on a cluster that is cut from it, and so isn't independent of that hybrid's."], "members": [{"member": "Ge", "r²SCAN+rVV10": -0.58, "CCSD(T) on a cluster": -0.5, "HSE06-D3(BJ)": -0.46, "rev-vdW-DF2": -0.5, "RPBE": -0.13, "ωB97M-V": -0.56}, {"member": "Si", "r²SCAN+rVV10": -0.42, "CCSD(T) on a cluster": -0.37, "HSE06-D3(BJ)": -0.32, "rev-vdW-DF2": -0.34, "RPBE": -0.01, "ωB97M-V": -0.41}], "agreement": {"margin": 0.03, "all methods but CCSD(T) on a cluster and RPBE": {"on_each_member's_sign": {"agree": 2, "disagree": 0}, "on_each_pair's_order": {"agree": 1, "disagree": 0}}, "all methods": {"on_each_member's_sign": {"agree": 1, "disagree": 0, "too_close_to_tell": 1}, "on_each_pair's_order": {"agree": 1, "disagree": 0}}, "HSE06-D3(BJ) against r²SCAN+rVV10": {"on_each_member's_sign": {"agree": 2, "disagree": 0}, "on_each_pair's_order": {"agree": 1, "disagree": 0}, "mean_difference": 0.11, "mean_absolute_difference_as_percent_of_the_mean_size": 22.0, "mean_absolute_difference_in_changes_between_members_as_percent_of_their_mean_size": 12.5}, "rev-vdW-DF2 against r²SCAN+rVV10": {"on_each_member's_sign": {"agree": 2, "disagree": 0}, "on_each_pair's_order": {"agree": 1, "disagree": 0}, "mean_difference": 0.08, "mean_absolute_difference_as_percent_of_the_mean_size": 16.0, "mean_absolute_difference_in_changes_between_members_as_percent_of_their_mean_size": 0.0}, "ωB97M-V against r²SCAN+rVV10": {"on_each_member's_sign": {"agree": 2, "disagree": 0}, "on_each_pair's_order": {"agree": 1, "disagree": 0}, "mean_difference": 0.015, "mean_absolute_difference_as_percent_of_the_mean_size": 3.0, "mean_absolute_difference_in_changes_between_members_as_percent_of_their_mean_size": 6.2}, "CCSD(T) on a cluster against r²SCAN+rVV10": {"on_each_member's_sign": {"agree": 2, "disagree": 0}, "on_each_pair's_order": {"agree": 1, "disagree": 0}, "mean_difference": 0.065, "mean_absolute_difference_as_percent_of_the_mean_size": 13.0, "mean_absolute_difference_in_changes_between_members_as_percent_of_their_mean_size": 18.7}, "RPBE against r²SCAN+rVV10": {"on_each_member's_sign": {"agree": 1, "disagree": 0, "too_close_to_tell": 1}, "on_each_pair's_order": {"agree": 1, "disagree": 0}, "mean_difference": 0.43, "mean_absolute_difference_as_percent_of_the_mean_size": 86.0, "mean_absolute_difference_in_changes_between_members_as_percent_of_their_mean_size": 25.0}}}, {"quantity": "the reaction energy, in eV", "methods_and_checks": ["Plane-wave PAW DFT on slabs in the DFT code, with no zero-point terms. A learned potential proposed the structures, r²SCAN+rVV10 converged them, and any other method is a single point on those. Where 17 saddles from the same search were set against experiments, mostly for small molecules on silicon and metals, r²SCAN+rVV10's energy from the gas was off by 0.38 eV on average (70% of their mean size), and too low in 16. Against seven measured activation energies of eliminations from silanes, halodisilanes and germanes in the gas, r²SCAN+rVV10 with zero-point terms was off by 0.18 eV on average (8%), and missed our mark on the changes between like reactions (0.28 eV off, or about 100% of their mean size). On those molecules ωB97M-V (7%) and CCSD(T) (5%) met our marks. The highest step of one atom's removal didn't predict the measured activation energies of eight whole etches of Si and SiO₂, and missed our mark. Three of those, all by halogens or their atoms, had a stage for which no path to a stable product was found, and the other five were off by 0.8 eV on average (about 80%). RPBE has no dispersion term, so can put a state that dispersion binds, as it does a large adsorbed molecule, far too high. The methods' agreement is therefore also counted without it. A value “on a cluster” is a hybrid's on the slab, corrected to the named method on a cluster that is cut from it, and so isn't independent of that hybrid's."], "members": [{"member": "Ge", "r²SCAN+rVV10": -0.01, "CCSD(T) on a cluster": 0.18, "HSE06-D3(BJ)": 0.27, "rev-vdW-DF2": 0.11, "RPBE": 0.51, "ωB97M-V": 0.04}, {"member": "Si", "r²SCAN+rVV10": -0.83, "CCSD(T) on a cluster": -0.73, "HSE06-D3(BJ)": -0.56, "rev-vdW-DF2": -0.67, "RPBE": -0.23, "ωB97M-V": -0.83}], "agreement": {"margin": 0.03, "all methods but CCSD(T) on a cluster and RPBE": {"on_each_member's_sign": {"agree": 1, "disagree": 0, "too_close_to_tell": 1}, "on_each_pair's_order": {"agree": 1, "disagree": 0}}, "all methods": {"on_each_member's_sign": {"agree": 1, "disagree": 0, "too_close_to_tell": 1}, "on_each_pair's_order": {"agree": 1, "disagree": 0}}, "HSE06-D3(BJ) against r²SCAN+rVV10": {"on_each_member's_sign": {"agree": 1, "disagree": 0, "too_close_to_tell": 1}, "on_each_pair's_order": {"agree": 1, "disagree": 0}, "mean_difference": 0.275, "mean_absolute_difference_as_percent_of_the_mean_size": 65.5, "mean_absolute_difference_in_changes_between_members_as_percent_of_their_mean_size": 1.2}, "rev-vdW-DF2 against r²SCAN+rVV10": {"on_each_member's_sign": {"agree": 1, "disagree": 0, "too_close_to_tell": 1}, "on_each_pair's_order": {"agree": 1, "disagree": 0}, "mean_difference": 0.14, "mean_absolute_difference_as_percent_of_the_mean_size": 33.3, "mean_absolute_difference_in_changes_between_members_as_percent_of_their_mean_size": 4.9}, "ωB97M-V against r²SCAN+rVV10": {"on_each_member's_sign": {"agree": 1, "disagree": 0, "too_close_to_tell": 1}, "on_each_pair's_order": {"agree": 1, "disagree": 0}, "mean_difference": 0.025, "mean_absolute_difference_as_percent_of_the_mean_size": 6.0, "mean_absolute_difference_in_changes_between_members_as_percent_of_their_mean_size": 6.1}, "CCSD(T) on a cluster against r²SCAN+rVV10": {"on_each_member's_sign": {"agree": 1, "disagree": 0, "too_close_to_tell": 1}, "on_each_pair's_order": {"agree": 1, "disagree": 0}, "mean_difference": 0.145, "mean_absolute_difference_as_percent_of_the_mean_size": 34.5, "mean_absolute_difference_in_changes_between_members_as_percent_of_their_mean_size": 11.0}, "RPBE against r²SCAN+rVV10": {"on_each_member's_sign": {"agree": 1, "disagree": 0, "too_close_to_tell": 1}, "on_each_pair's_order": {"agree": 1, "disagree": 0}, "mean_difference": 0.56, "mean_absolute_difference_as_percent_of_the_mean_size": 133.3, "mean_absolute_difference_in_changes_between_members_as_percent_of_their_mean_size": 9.8}}}]}